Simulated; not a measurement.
{"formula": "ScFeGa", "space_group": "Amm2", "property": "electric field gradients and quadrupole couplings", "method": {"name": "r²SCAN", "program": "dft", "known_error": "In our tests on 74 crystals, none a known magnet or with a U, 83 quadrupole couplings lay typically 10% from the measured ones, but small ones can be far off, and in four salts with nearly degenerate d orbitals Fe's Mössbauer splittings were mostly 1.6 to 3 times too large."}, "notes": ["The gradients are for atoms at rest. Vzz is the tensor's principal value of largest size. A coupling is the size of eQVzz/h, for the isotope's tabulated quadrupole moment Q (Stone, IAEA, INDC(NDS)-0833, 2021). A site's number counts its element's sites in the structure's order.", "The gradients are those of the magnetic state, whose order, uneven filling of the orbitals or slight distortion can give a site a gradient or an asymmetry that the structure's symmetry forbids. Where it makes a site's atoms differ, the largest is given. An NQR line leaves out the hyperfine field of that order, which would split it.", "The remaining notes are on the crystal's structure and ground state.", "r²SCAN puts the magnetic metals Cr, Fe and Co too low in energy beside many of their compounds, so one that has been made can seem unstable, most of all where that element is among its competing phases.", "r²SCAN can give a metal moments that are too large, or that the real one lacks, and can choose the wrong order."], "values": {"sites": {"Sc1": {"Vzz_1e21_V_per_m2": 1.65, "asymmetry": 0.78, "isotope": "45Sc", "quadrupole_coupling_size_MHz": 8.79, "highest_NQR_line_MHz": 1.76}, "Sc2": {"Vzz_1e21_V_per_m2": 2.52, "asymmetry": 0.72, "isotope": "45Sc", "quadrupole_coupling_size_MHz": 13.4, "highest_NQR_line_MHz": 2.72}, "Fe1": {"Vzz_1e21_V_per_m2": -5.7, "asymmetry": 0.13}, "Fe2": {"Vzz_1e21_V_per_m2": 1.7, "asymmetry": 0.32}, "Fe3": {"Vzz_1e21_V_per_m2": -5.28, "asymmetry": 0.17}, "Ga1": {"Vzz_1e21_V_per_m2": -4.46, "asymmetry": 0.18, "Vzz_axis": "towards a neighbouring Fe", "isotope": "69Ga", "quadrupole_coupling_size_MHz": 18.5, "highest_NQR_line_MHz": 9.27}, "Ga2": {"Vzz_1e21_V_per_m2": -6.98, "asymmetry": 0.22, "Vzz_axis": "at 23° to its shortest bond (to Fe)", "isotope": "69Ga", "quadrupole_coupling_size_MHz": 28.9, "highest_NQR_line_MHz": 14.5}}}, "structure": {"cell": {"a": 8.4, "b": 5.154, "c": 8.773}, "sites": [["Sc", "4c", 0.1769, 0, 0], ["Sc", "4c", 0.3058, 0, 0.3381], ["Fe", "2a", 0, 0, 0.4994], ["Fe", "2b", 0.5, 0, 0.838], ["Fe", "4d", 0, 0.2351, 0.256], ["Ga", "4c", 0.2401, 0, 0.6773], ["Ga", "4e", 0.5, 0.2439, 0.0825]], "relaxed_in": "r²SCAN", "starting_structure": "a guess, made by putting other elements into another crystal's structure, and relaxing or resizing it with learned potentials"}, "ground_state": {"method": "r²SCAN", "program": "dft", "energy_above_hull_meV_per_atom": 37, "magnetic_order": "ferromagnetic"}, "notes_on_the_results": {"notes": ["By Löwdin's projections, Ga1's p orbital along the axis of Vzz holds 1.04 electrons, and the two across it 0.90 each on average; Ga2's p orbital along the axis of Vzz holds 1.03 electrons, and the two across it 0.80 each on average. These counts move charge from anions to cations, so they compare only between sites with like neighbours, and to about 0.03 electron. In our tests such counts followed large changes of a gradient, but not always those of about 10%.", "At Sc1, Sc2, Fe1, Fe2 and Fe3, a coarser mesh of k-points may change the gradient by up to a quarter, or by 0.04 × 10²¹ V/m² where it is small."]}, "run_times": {"this_property": ["r²SCAN single point with electric field gradients, 2 runs (12 atoms, spin-polarised): 32 s (500 k-points) and 2.7 min (1,080 k-points) on 16 vCPUs.", "r²SCAN single point (12 atoms, 512 k-points, spin-polarised): 89 s on 16 vCPUs (Intel Xeon).", "Together these used 76 vCPU-minutes."]}}